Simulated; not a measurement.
{"formula": "Au3Sb2", "space_group": "P-3m1", "property": "optical response and colour of a metal", "method": {"name": "r²SCAN", "program": "dft", "known_error": "In our tests on 21 metals, its reflectance near 633 nm missed the measured one by 4 percentage points in the median, but by 19 to 28 in copper, TiN and AuAl₂, and in an earlier test by 38 in VN."}, "notes": ["The spectrum is that of independent particles, without local fields or spin–orbit coupling. The free electrons' damping isn't calculated, but taken as 0.1 eV. The transitions between bands are smeared by 0.1 eV, and their lifetimes, which would smooth peaks and dips, are left out.", "A reflectance is a flat surface's at normal incidence, and the colour is that of its mirror reflection in daylight. They and ε are means over polarisations. The film is free-standing and has that mean ε, and the sunlight is AM1.5G. The sphere is far smaller than the wavelength, and a value for a range is a mean over photon energy.", "r²SCAN puts the filled d bands of Au too high, so any transitions from them begin too low, in a true metal by some tenths of an eV.", "The lowest plasmon is taken as the first energy at which ε₁ rises through zero with an ε₂ under 2, or under 5 if that zero is sharp. The strongest peak of energy loss can lie far higher. Over 8 eV ε₁ often grazes zero, so the plasmon can be many eV wide, and another zero could have counted. Its energy hasn't been tested against measurement."], "structure": {"cell": {"a": 3.978, "c": 8.296}, "sites": [["Au", "1a", 0, 0, 0], ["Au", "2d", "1/3", "2/3", 0.4], ["Sb", "2d", "1/3", "2/3", 0.7927]], "relaxed_in": "r²SCAN", "starting_structure": "a calculated one from the Alexandria database"}, "values": {"unscreened_plasma_energy_of_free_electrons_eV": 6.81, "least_unscreened_plasma_energy_over_polarisations_eV": 6.11, "polarisation_of_plasmon_and_onset": "across c", "lowest_plasmon_eV": 10.03, "interband_onset_eV": null, "reflectance_percent": {"450 nm": 76, "550 nm": 76, "633 nm": 75, "650 nm": 75}, "permittivity_at_633_nm": {"ε1": -22, "ε2": 32}, "interband_ε2": {"0.5 eV": 73, "0.75 eV": 66, "1 eV": 55, "1.25 eV": 32, "1.5 eV": 36, "2 eV": 30, "3 eV": 9.2, "5 eV": 4.1}, "plasmonic_quality_−ε1/ε2_at_633_nm": 0.7, "colour_CIELAB": {"L*": 90, "a*": 0, "b*": 1, "C*": 1}, "sunlight_absorbed_by_an_opaque_piece_percent": 24, "daylight_through_a_10_nm_film_percent": 15, "width_of_hyperbolic_range_eV": 0.0, "absorption_of_a_small_sphere_in_water_um2_per_um3": {"400 to 700 nm": 10, "700 to 1350 nm": 2.8}, "mean_interband_ε2_from_800_to_2500_nm": 51}, "ground_state": {"method": "r²SCAN", "program": "dft", "energy_above_hull_meV_per_atom": 79, "magnetic_order": "none"}, "notes_on_the_results": {"notes": ["The free electrons' plasma energy is 6.81 eV (7.1 across c and 6.1 along c). The plasmon is given for light polarised across c, where the crystal conducts best. With the transitions between bands, the lowest plasmon lies at 10.03 eV, where that polarisation's ε₁ rises through zero and ε₂, with the free electrons' part, is 1.7.", "For light polarised across c, the ε₂ of the transitions between bands is already over 1 at 0.3 eV, the lowest energy that is looked at, so no onset is given. A clear window, in which it stays under 1 just above the plasmon, is looked for only where the plasmon lies under 5 eV.", "The absorption of a small sphere of it in water has no strong, clear peak between 0.5 and 5 eV, but rises to 126 μm² per μm³ by 5 eV. The sphere's plasmon needs ε₁ near −3.5 and a small ε₂.", "The remaining notes are on the crystal's structure and ground state.", "Another structure of this formula, one from Alexandria in space group Ibam, lies 23 meV per atom below the crystal."]}, "run_times": {"this_property": ["r²SCAN single point with independent-particle optics (5 atoms, 576 k-points, 78 bands, k·p interpolation between the k-points): 82 s on 4 vCPUs (Intel Xeon)."]}}